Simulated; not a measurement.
{"formula": "Zr2Zn3", "space_group": "P4/mbm", "property": "orbital make-up of the electronic states", "method": {"name": "r²SCAN, with Löwdin's projections of the states", "program": "our DFT code", "known_error": "In our tests on 61 crystals, our DFT code and VASP agreed within 0.05 eV on a centre and 1 point on a share nine times in ten, but another choice of orbitals often changes a share by 10 to 60% of itself, and typically moves a centre by 0.1 eV, or by 0.3 for an early metal's d and 0.7 for a metal's p."}, "notes": ["Our DFT code projects the states on free atoms' orbitals, made orthogonal by Löwdin's method, and our own script averages over energy, so counts and shares are approximate.", "A shell's centre is the mean energy of the middle 80% of its filled states, over all its element's atoms, and its marks are the means around their 10% and 90% points. Its count includes its share of the bonds, so a formally empty shell has one too.", "In our tests against measurement (in arXiv:1505.05245 and arXiv:2007.11150), r²SCAN put the d states of Zn and Cd 1.6 to 3.2 eV too high.", "Energies are from the Fermi level, and states are counted down to −17 eV. A shell may have gaps between its marks, so its centre is a mean and needn't be a level. Weight in a distant band can pull a mark far out, and the centre too.", "Densities of states are of both spins, and are converged to about 5%, except beside narrow peaks and in dips. Those at the Fermi level are averaged over about 0.1 eV, so beside a steep edge they take in its tail.", "The rest of the states lies in shells that aren't named, such as most elements' outer s, or in no orbital, as between the atoms. Most metals' empty p shells aren't projected on, so their neighbours' counts and shares take in part of that weight."], "values": {"filled_shells": {"Zr 4d": {"electrons_per_atom": 3.5, "centre_eV": -1.59, "lower_mark_eV": -5.2, "upper_mark_eV": -0.4}, "Zn 3d": {"electrons_per_atom": 9.9, "centre_eV": -7.28, "lower_mark_eV": -7.8, "upper_mark_eV": -6.8}}, "states_at_the_fermi_level_per_eV_per_atom": 0.28, "mean_states_per_eV_per_atom_in_ranges_from_the_fermi_level": {"−1.5 to 0 eV": 0.81, "−0.3 to 0 eV": 0.34, "0 to 0.3 eV": 0.36, "0 to 1.5 eV": 0.56}, "shares_at_the_fermi_level_percent": {"Zr 4d": 74, "Zn 3d": 2, "the rest": 24}, "states_at_the_fermi_level_per_eV_per_atom_of_its_element": {"Zr 4d": 0.52, "Zn 3d": 0.009}}, "structure": {"cell": {"a": 6.519, "c": 4.181}, "sites": [["Zr", "4g", 0.1708, 0.6708, 0], ["Zn", "2b", 0, 0, 0.5], ["Zn", "4h", 0.3665, 0.8665, 0.5]], "relaxed_in": "r²SCAN", "starting_structure": "a calculated one from the Alexandria database"}, "ground_state": {"method": "r²SCAN", "program": "our DFT code", "energy_above_hull_meV_per_atom": 29, "magnetic_order": "none"}, "notes_on_the_results": {"notes": ["Within 1.5 eV of the Fermi level the density of states, per eV and atom and averaged over about 0.1 eV, is highest (1.35) at −0.75 eV. It stays above half of that from −1.38 to −0.43 eV. Within 1.5 eV of the Fermi level it is lowest (0.26) at −0.10 eV."]}, "run_times": {"this_property": ["Our DFT code, r²SCAN single point with density of states (10 atoms, 324 k-points, 1,600-point k-mesh for the density of states): 19 s on 16 vCPUs (AMD EPYC)."]}}